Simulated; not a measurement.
{"material": "Cmcm BaCu₄S₃(011) on R-3m RbLuS₂(10-14)", "family": "junctions of semiconductors and insulators", "design": {"substrate": "RbLuS2", "film": "BaCu4S3", "fit": 1}, "method": "One abrupt interface between two stoichiometric slabs in vacuum, at 0 K, with the film strained to the substrate. Indices are on the axes of each space group's standard setting. Each crystal was relaxed beforehand in r²SCAN+rVV10 in VASP. The learned potential PET-MAD ranked its faces and endings, and with D3 chose the arrangement, and but for magnetic metals and some other magnets set the film's thinning and inner displacements and each slab's far face, which DFT holds as they are. r²SCAN+rVV10 in our DFT code (PAW, 480 eV, dipole correction) relaxed up to 6 Å on each side of the interface, and the same atoms of each slab alone, for up to three pairs of endings. The values are those of the pair with the highest work of separation less the cost of its two cuts, which is the potential's less what the bare slabs gain in DFT. Band edges are those of the unstrained bulk crystals in HSE06, plus any spin–orbit shift from r²SCAN in VASP, lined up by the atoms' potentials in each slab's middle, and followed to the interface along any field there.", "check_against_measurements": {"summary": "The valence offsets were compared with published measurements on 103 pairs, whatever face was measured, and the conduction offsets on 40, many of them derived from measured gaps. They were 0.91 and 0.93 eV off (root mean square). Half of the valence offsets were within 0.38 eV, but 19 missed by over 1 eV, and the worst by 3.9 eV. Sorted afterwards, those with a face that is said to be made neutral by a partly filled plane, or with a warning of a field, did no better than predicting no change, and those with a gap of over 6 eV were about 1.2 eV off. The work and the dipole are unchecked. About a fifth of the library was added after this comparison: most of its magnets, ordered alloys and semimetals, every crystal of over 24 atoms, and those with Pr, Nd or a noble gas.", "properties": {"valence offset": {"bar": "missed, with a mean error in a change of 0.92 eV, against a bar of 0.35 and 1.76 for predicting no change", "least_change_taken_as_resolved": "0.95 eV"}, "conduction offset": {"bar": "missed, with a mean error in a change of 0.70 eV, against a bar of 0.35 and 1.42 for predicting no change", "least_change_taken_as_resolved": "0.95 eV"}}}, "known_limit": "Where our DFT code holds a lanthanide's 4f shell in the core, it uses pslibrary's PAW files with an added f projector. That projector was set by agreement with VASP, so a repeat in VASP isn't wholly independent. Our DFT code often warns that a k-mesh, which is shifted off Γ, lacks the crystal's symmetry. For 107 bulk crystals with that warning, the HSE06 gaps were within 0.1 eV of VASP's. Its effect on the slabs is untested.", "warnings": ["The 4f electrons of Lu are held in the core, as for a trivalent atom, by pslibrary's PAW files with an added f projector that was set by agreement with VASP.", "Nothing tests how far the two crystals would react in time, or whether this interface could be grown. Other faces, endings or oxygen contents can give very different values."], "caution": "Some of these results are doubtful; see the notes after them.", "substrate": {"formula": "RbLuS2", "space_group": "R-3m", "lattice_lengths_A": [3.949, 3.949, 22.801], "face": "(10-14)", "cells_in_the_ending": 1, "outer_planes_before_relaxing": "RbLuS, S at 0.5 Å, RbLuS at 3.1 Å", "on_the_relaxed_bare_face": "each element's outermost atom lies at a depth of 0.0 Å for Rb, 0.1 Å for S and 0.5 Å for Lu", "hse06_gap_eV": 3.23, "r2scan_rvv10_gap_without_spin_orbit_coupling_eV": 2.69, "spin_orbit_coupling_included": true, "bare_ionisation_energy_eV": 5.08, "bare_electron_affinity_eV": 1.85}, "film": {"formula": "BaCu4S3", "space_group": "Cmcm", "lattice_lengths_A": [3.927, 14.27, 10.082], "face": "(011)", "cells_in_the_ending": 1, "outer_planes_before_relaxing": "S₂, Cu₃S at 0.7 Å, Cu at 1.1 Å, Ba₂ at 1.7 Å", "on_the_relaxed_bare_face": "each element's outermost atom lies at a depth of 0.0 Å for S, 0.1 Å for Cu and 1.4 Å for Ba", "note": "The lattice lengths are the unstrained crystal's, and the bare levels the strained film's.", "hse06_gap_eV": 0.87, "r2scan_rvv10_gap_without_spin_orbit_coupling_eV": 0.17, "spin_orbit_coupling_included": true, "bare_ionisation_energy_eV": 4.94, "bare_electron_affinity_eV": 4.07}, "fit": "1 cell of BaCu₄S₃(011) on 2 of RbLuS₂(10-14), with [100] along [1-210], in 70.0 Å² and 152 atoms; the film is strained by +1.5% and +0.5% in the plane and −0.5% along its normal", "values": {"valence_offset_eV": 0.76, "conduction_offset_eV": -1.61, "work_of_separation_J_per_m2": 0.72, "shortest_distance_across_A": 2.27, "interface_dipole_eV": 0.61, "alignment": "straddling (type I), with the lower conduction edge in BaCu₄S₃ and the higher valence edge in BaCu₄S₃"}, "standard_errors": {"valence_offset_eV": 0.06, "conduction_offset_eV": 0.06, "interface_dipole_eV": 0.06}, "definitions": {"valence_offset_eV": "The film's valence edge less the substrate's.", "conduction_offset_eV": "The film's conduction edge less the substrate's.", "work_of_separation_J_per_m2": "The energy to part the interface into two relaxed slabs, with the film still strained.", "shortest_distance_across_A": "The shortest distance between an atom of the substrate and one of the film.", "interface_dipole_eV": "How far joining raises the film's levels against the substrate's, from where a common vacuum level puts them.", "standard_errors": "Rough allowances for tied endings, a field in a slab, charge in r²SCAN's bands or a semimetal's gap on the k-mesh. They aren't statistical, and leave out the method's own error."}, "search": ["the learned potential PET-MAD, with D3's dispersion, relaxed 32 placings, and has a work of separation of 0.76 J/m² for this one", "RbLuS₂ ends, before relaxing and in one cell of its face, in RbLuS, S at 0.5 Å, RbLuS at 3.1 Å", "BaCu₄S₃ ends, before relaxing and in one cell of its face, in S₂, Cu₃S at 0.7 Å, Cu at 1.1 Å, Ba₂ at 1.7 Å"], "other_endings": [], "bonding": "shortest distance across 2.27 Å (Cu–S, the film's atom first); contacts within 1.17 times their covalent radii and 0.7 Å of both atoms' shortest: Cu–S 1.4 per nm² at 2.27 Å, S–Lu 2.9 per nm² at 2.66–2.99 Å, S–Rb 4.3 per nm² at 3.16–3.24 Å, Ba–S 2.9 per nm² at 3.27–3.28 Å, Cu–Rb 2.9 per nm² at 3.44–3.50 Å, Cu–Lu 1.4 per nm² at 3.67 Å", "structure": {"cell_A": [[3.949, 0.0, 0.0], [0.0, 17.726, 0.0], [0.0, 0.0, 57.6]], "symbols": "S Rb Lu S S Rb Lu S S Rb Lu S S Rb Lu S S Rb Lu S S Rb Lu S S Rb Lu S S Rb Lu S S Rb Lu S S Rb Lu S S Rb Lu S S Rb Lu S S Rb Lu S S Rb Lu S S S Cu Cu Cu S Cu Ba Ba Cu S Cu Cu Cu S S S S Cu Cu Cu S Cu Ba Ba Cu S Cu Cu Cu S S S S Cu Cu Cu S Cu Ba Ba Cu S Cu Cu Cu S S S S Cu Cu Cu S Cu Ba Ba Cu S Cu Cu Cu S S S S Cu Cu Cu S Cu Ba Ba Cu S Cu Cu Cu S S S S Cu Cu Cu S Cu Ba Ba Cu S Cu Cu Cu S S", "substrate_atoms": 56, "positions_from_the_learned_potential_A": [[1.98, 0.9, 7.01], [0.01, 7.06, 6.95], [0.0, 2.58, 7.48], [1.98, 4.45, 7.46], [0.0, 2.66, 10.05], [1.98, 0.02, 10.14], [1.97, 4.53, 10.16], [0.0, 6.33, 10.37], [1.97, 4.44, 12.87], [3.95, 1.83, 13.11], [3.95, 6.26, 13.11], [1.97, 8.08, 13.34], [3.95, 6.19, 15.8], [1.97, 3.59, 16.04], [1.97, 8.02, 16.04], [0.0, 0.98, 16.27], [1.97, 7.95, 18.73], [3.95, 5.34, 18.97], [3.95, 0.91, 18.97], [1.97, 2.74, 19.21], [3.95, 0.82, 21.64], [1.98, 7.09, 21.94], [1.97, 2.67, 21.85], [0.0, 4.52, 22.04], [1.97, 2.6, 24.43], [0.0, 0.03, 24.92], [0.0, 4.46, 24.74], [1.97, 6.21, 25.12], [1.98, 9.76, 7.01], [0.01, 15.93, 6.95], [0.0, 11.44, 7.48], [1.98, 13.32, 7.46], [0.0, 11.52, 10.05], [1.98, 8.88, 10.14], [1.97, 13.39, 10.16], [0.0, 15.2, 10.37], [1.97, 13.3, 12.87], [3.95, 10.69, 13.11], [3.95, 15.12, 13.11], [1.97, 16.94, 13.34], [3.95, 15.06, 15.8], [1.97, 12.45, 16.04], [1.97, 16.88, 16.04], [0.0, 9.84, 16.27], [1.97, 16.82, 18.73], [3.95, 14.21, 18.97], [3.95, 9.78, 18.97], [1.97, 11.6, 19.21], [0.0, 9.71, 21.67], [1.98, 15.98, 22.05], [1.97, 11.53, 21.97], [3.95, 13.37, 22.22], [1.97, 11.41, 24.68], [3.94, 8.79, 24.79], [3.95, 13.26, 24.92], [1.97, 15.0, 25.33], [0.0, 14.87, 50.56], [1.97, 11.27, 50.65], [3.95, 12.43, 50.55], [1.78, 4.29, 49.96], [3.74, 5.85, 49.44], [1.77, 6.51, 50.16], [1.98, 13.9, 50.46], [3.92, 9.31, 49.14], [3.76, 17.53, 48.81], [1.99, 12.1, 48.51], [1.8, 2.39, 48.93], [3.77, 3.44, 48.35], [1.72, 5.48, 47.86], [0.19, 14.06, 48.43], [1.75, 15.63, 47.38], [0.0, 12.08, 47.37], [1.94, 8.93, 46.72], [3.75, 5.19, 46.63], [2.11, 6.86, 45.96], [3.66, 15.29, 46.18], [1.89, 17.39, 45.91], [3.87, 0.82, 45.81], [3.92, 8.78, 45.6], [1.95, 3.11, 45.06], [1.95, 11.93, 44.98], [3.93, 6.25, 44.43], [3.92, 14.32, 44.18], [1.95, 15.43, 44.08], [3.92, 17.18, 44.01], [1.95, 8.27, 43.99], [3.92, 9.67, 43.45], [1.95, 6.1, 43.36], [3.92, 3.02, 42.58], [1.95, 17.18, 42.5], [3.93, 0.85, 41.96], [1.95, 9.66, 41.95], [3.92, 11.42, 41.87], [1.95, 12.53, 41.76], [1.95, 2.87, 41.51], [3.92, 14.93, 40.96], [3.92, 6.01, 40.88], [1.95, 0.33, 40.34], [1.95, 8.41, 40.09], [3.92, 9.52, 39.98], [1.95, 11.26, 39.91], [3.92, 2.36, 39.9], [1.95, 3.76, 39.35], [3.93, 0.19, 39.26], [1.95, 14.84, 38.48], [3.93, 11.26, 38.4], [1.95, 12.66, 37.87], [3.92, 3.75, 37.85], [1.94, 5.51, 37.77], [3.92, 6.61, 37.67], [3.92, 14.68, 37.41], [1.95, 9.02, 36.86], [1.95, 0.1, 36.78], [3.93, 12.15, 36.24], [3.92, 2.5, 35.99], [1.95, 3.61, 35.89], [3.92, 5.35, 35.81], [1.95, 14.17, 35.8], [3.92, 15.57, 35.25], [1.95, 12.0, 35.17], [3.92, 8.93, 34.39], [1.95, 5.35, 34.3], [3.93, 6.75, 33.77], [1.95, 15.56, 33.76], [3.92, 17.32, 33.68], [1.95, 0.7, 33.57], [1.95, 8.77, 33.32], [3.92, 3.1, 32.77], [3.92, 11.92, 32.69], [1.97, 6.26, 32.12], [1.96, 14.2, 31.84], [3.93, 15.31, 31.79], [1.95, 17.26, 31.65], [3.82, 8.25, 31.82], [2.02, 9.95, 31.18], [0.0, 6.2, 31.01], [1.96, 3.23, 30.47], [3.93, 17.15, 30.41], [1.98, 1.18, 29.68], [0.05, 9.84, 30.0], [1.97, 12.04, 28.29], [3.94, 12.94, 27.85], [3.94, 3.02, 29.42], [1.96, 15.4, 28.59], [1.97, 5.9, 28.43], [0.01, 0.51, 28.37], [0.02, 8.57, 27.94], [2.0, 9.44, 28.51], [0.01, 10.75, 27.63], [1.97, 2.75, 26.7], [3.95, 3.82, 27.32], [1.98, 0.54, 27.4]], "relaxed_positions_A": [[1.98, 0.9, 7.01], [0.01, 7.06, 6.95], [0.0, 2.58, 7.48], [1.98, 4.45, 7.46], [0.0, 2.66, 10.05], [1.98, 0.02, 10.14], [1.97, 4.53, 10.16], [0.0, 6.33, 10.37], [1.97, 4.44, 12.87], [3.95, 1.83, 13.11], [3.95, 6.26, 13.11], [1.97, 8.08, 13.34], [3.95, 6.19, 15.8], [1.97, 3.59, 16.04], [1.97, 8.02, 16.04], [0.0, 0.98, 16.27], [1.97, 7.95, 18.73], [3.95, 5.34, 18.97], [3.95, 0.91, 18.97], [1.97, 2.74, 19.21], [3.95, 0.84, 21.64], [1.97, 7.09, 21.92], [1.97, 2.68, 21.84], [-0.0, 4.51, 22.05], [1.97, 2.6, 24.42], [-0.0, 0.03, 24.92], [-0.0, 4.44, 24.73], [1.97, 6.19, 25.12], [1.98, 9.76, 7.01], [0.01, 15.93, 6.95], [0.0, 11.44, 7.48], [1.98, 13.32, 7.46], [0.0, 11.52, 10.05], [1.98, 8.88, 10.14], [1.97, 13.39, 10.16], [0.0, 15.2, 10.37], [1.97, 13.3, 12.87], [3.95, 10.69, 13.11], [3.95, 15.12, 13.11], [1.97, 16.94, 13.34], [3.95, 15.06, 15.8], [1.97, 12.45, 16.04], [1.97, 16.88, 16.04], [0.0, 9.84, 16.27], [1.97, 16.82, 18.73], [3.95, 14.21, 18.97], [3.95, 9.78, 18.97], [1.97, 11.6, 19.21], [-0.0, 9.73, 21.67], [1.97, 15.99, 22.02], [1.97, 11.52, 21.95], [3.95, 13.35, 22.24], [1.97, 11.41, 24.7], [3.94, 8.77, 24.75], [3.95, 13.26, 24.9], [1.97, 14.98, 25.36], [-0.0, 14.9, 50.58], [1.96, 11.29, 50.66], [3.94, 12.46, 50.57], [1.77, 4.32, 49.98], [3.73, 5.88, 49.45], [1.76, 6.53, 50.17], [1.97, 13.93, 50.47], [3.91, 9.34, 49.16], [3.76, 17.56, 48.83], [1.99, 12.12, 48.53], [1.79, 2.42, 48.94], [3.77, 3.46, 48.37], [1.71, 5.51, 47.87], [0.18, 14.08, 48.45], [1.75, 15.66, 47.4], [-0.01, 12.11, 47.38], [1.93, 8.96, 46.74], [3.74, 5.21, 46.65], [2.1, 6.88, 45.97], [3.65, 15.32, 46.19], [1.89, 17.42, 45.93], [3.86, 0.85, 45.83], [3.92, 8.81, 45.62], [1.94, 3.14, 45.07], [1.94, 11.95, 44.99], [3.92, 6.27, 44.45], [3.92, 14.35, 44.2], [1.94, 15.46, 44.09], [3.91, 17.2, 44.02], [1.94, 8.3, 44.01], [3.92, 9.7, 43.46], [1.94, 6.13, 43.38], [3.92, 3.05, 42.59], [1.94, 17.2, 42.51], [3.92, 0.88, 41.98], [1.94, 9.69, 41.97], [3.91, 11.44, 41.88], [1.94, 12.55, 41.78], [1.94, 2.9, 41.52], [3.92, 14.96, 40.98], [3.92, 6.04, 40.9], [1.94, 0.36, 40.35], [1.94, 8.44, 40.1], [3.92, 9.55, 40.0], [1.94, 11.29, 39.92], [3.92, 2.39, 39.91], [1.94, 3.78, 39.36], [3.92, 0.22, 39.28], [1.94, 14.87, 38.5], [3.92, 11.29, 38.42], [1.95, 12.69, 37.88], [3.92, 3.78, 37.87], [1.94, 5.53, 37.79], [3.91, 6.64, 37.68], [3.92, 14.71, 37.43], [1.94, 9.04, 36.88], [1.94, 0.13, 36.8], [3.92, 12.18, 36.26], [3.92, 2.53, 36.01], [1.94, 3.63, 35.9], [3.91, 5.38, 35.83], [1.94, 14.2, 35.82], [3.92, 15.6, 35.27], [1.94, 12.03, 35.18], [3.92, 8.95, 34.4], [1.94, 5.38, 34.32], [3.92, 6.78, 33.79], [1.94, 15.59, 33.77], [3.91, 17.35, 33.69], [1.94, 0.73, 33.58], [1.94, 8.8, 33.33], [3.92, 3.13, 32.78], [3.92, 11.94, 32.7], [1.96, 6.29, 32.12], [1.95, 14.2, 31.86], [3.92, 15.34, 31.86], [1.95, 17.26, 31.68], [3.83, 8.26, 31.85], [2.02, 9.94, 31.17], [-0.01, 6.21, 31.03], [1.95, 3.26, 30.48], [3.92, 17.14, 30.43], [1.98, 1.21, 29.69], [0.06, 9.81, 29.98], [1.98, 12.03, 28.31], [3.96, 12.91, 27.87], [3.93, 3.05, 29.43], [1.96, 15.42, 28.6], [1.97, 5.88, 28.39], [0.0, 0.51, 28.38], [0.03, 8.57, 27.91], [2.01, 9.43, 28.53], [0.02, 10.74, 27.58], [1.97, 2.77, 26.69], [3.95, 3.82, 27.32], [1.97, 0.55, 27.43]], "largest_force_eV_per_A": 0.05}, "notes_on_the_results": {"warnings": ["The slab of BaCu₄S₃ carries a field, by which its levels are put 0.39 eV higher at the interface than in its middle. The values are less sure for that.", "The joined cell has next to no gap in r²SCAN, so the offsets depend on how the states there are filled.", "The joined cell has rearranged, moving an atom of S in BaCu₄S₃ by 1.7 Å, and another search could end elsewhere.", "The calculated cell of BaCu₄S₃ differs in shape from its measured one by over 5%, so the fit and the strains may not be the real crystal's."]}, "run_times": ["structure search with the learned potential PET-MAD and D3 (152 atoms): 509 s on 16 vCPUs (AMD EPYC).", "r²SCAN+rVV10 potentials and edges of a bulk crystal in our DFT code (4 atoms): 9 s on 16 vCPUs (AMD EPYC).", "HSE06 band edges of a bulk crystal in our DFT code (4 atoms): 22 s on 16 vCPUs (AMD EPYC).", "r²SCAN+rVV10 potentials and edges of a bulk crystal in our DFT code (16 atoms): 7 s on 16 vCPUs (AMD EPYC).", "HSE06 band edges of a bulk crystal in our DFT code (16 atoms): 11 s on 16 vCPUs (AMD EPYC).", "r²SCAN+rVV10 relaxation of a slab in our DFT code, 2 runs (56 to 152 atoms): 137 to 9,224 s each on 16 vCPUs (Intel Xeon).", "r²SCAN+rVV10 single point of a slab in our DFT code, 2 runs (56 to 152 atoms): 131 to 5,211 s each on 16 vCPUs (Intel Xeon).", "r²SCAN+rVV10 relaxation of a slab in our DFT code (96 atoms): 352 s on 16 vCPUs (Intel Xeon).", "r²SCAN+rVV10 single point of a slab in our DFT code (96 atoms): 164 s on 16 vCPUs (Intel Xeon)."]}